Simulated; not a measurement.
{"fragment": "CF3C(O)2CHC(CF3)O", "formula": "C5HO3F6", "face": "Cu(111)", "about": "Part of a network of reactions for the thermal atomic layer deposition of Cu on itself. The slab was cut from the crystal at rev-vdW-DF2's lattice (a = 3.608 Å), and is 6.2 Å thick, with its lowest 50% of atoms held. In rev-vdW-DF2's tests of this slab with Cl, CO and an adatom, a finer k-mesh than the energies' moved an energy of adsorption by up to 0.02 eV (1.4%), a wider cell (where the site was the same) by 0.03 eV (2.2%), and more held layers by 0.04 eV (3.0%), where the percentages are of those energies' mean size.", "method": "Plane-wave PAW DFT. rev-vdW-DF2 made the structures and vibrations, from starts that learned potentials proposed, and r²SCAN+rVV10, optB88-vdW and RPBE are single points on those structures. optB88-vdW is close kin to rev-vdW-DF2, so their agreement shows little, and RPBE has no dispersion, so it binds large fragments too weakly. A star marks what is adsorbed. Each fragment is alone in its cell on a clean face, where a film that grows is crowded and rough. Energies are electronic, with no zero-point energy unless they say so. The slab is Cu100, with its lowest 50 atoms held, in a cell of 1.41 nm² by 25 Å, with a dipole correction. Its k-mesh is 2×2 shifted for structures and 3×3 shifted for energies, which are extrapolated from a Gaussian smearing of 0.2 eV. Each energy had a search for lower electronic states. rev-vdW-DF2's also tested for a magnet, and the other methods have spin only where it found one. Free molecules and solids were relaxed in rev-vdW-DF2 too, in cells and meshes of their own, and each method has one cutoff for them and the slab. Atoms count as bonded within 1.22 times the sum of their covalent radii plus 0.1 Å, and hollows of different stacking aren't told apart. Wavenumbers are with the slab held still, so by the reduced mass the stretch of a bond to one of its atoms is too low, by up to about half where that atom is much the lighter.", "search": "The learned potential PET-MAD relaxed 112 starts, which were made by docking it at random sites. It then tried 96 changes to the lowest. Another learned potential relaxed 144 more starts. DFT relaxed 4 of the proposed structures.", "known_errors": ["Against 9 binding energies of H, O and small molecules on Ru, Rh and Ir, derived from measurements, the mean absolute error was 0.33 eV (29% of the mean size) in rev-vdW-DF2, 0.49 (43%) in r²SCAN+rVV10, 0.33 (29%) in optB88-vdW and 0.29 (25%) in RPBE. In rev-vdW-DF2, all of them were too strong. RPBE's error is mostly that of NH₃ and two alkanes, which it binds too weakly or not at all. In rev-vdW-DF2, 7 differences between them of over 0.2 eV (0.61 on average) were 25% off, and 100% had the right sign. So rev-vdW-DF2 missed our pass mark (0.2 eV and 25%, with differences under 50% off and 85% right in sign). Trends between faces are barely tested. No measured case had a halogen, a precursor or a large ligand, or was on Mo or a compound.", "A random 75 early fragments were searched again, about three times as hard and from another seed. In rev-vdW-DF2 that found a state over 0.1 eV lower (3% of a mean formation energy) in 6 of them, by at most 0.8 eV. The larger ones among them had had about 50 to 65 starts on PET-MAD, where later ones have 112."], "first_starts_that_became_something_else_on_PET-MAD": {"hfac* + O*": 14, "CF3C(O)CHOC(CF3)O*": 4, "cyclo[C(CF3)(O)CH(C(CF3)(O))O]*": 3, "CHC(CF3)O* + CF3C(O)O*": 1}, "formation_energy_eV": {"reaction": "3 H2O(g) + 5 CH4(g) + 6 HF(g) → CF3C(O)2CHC(CF3)O* + 15.5 H2(g)", "rev-vdW-DF2": 9.95, "r²SCAN+rVV10": 9.99, "optB88-vdW": 9.46, "RPBE": 13.57, "range": "4.11 eV, 38% of their mean size (0.53 eV without RPBE)", "signs": "agree"}, "in_rev-vdW-DF2": {"bonded": "O to 3 Cu; O to 2 Cu (×2)", "bonds_to_the_slab_Å": {"O1–Cu(s)": [2.0, 2.07, 2.19], "O6–Cu(s)": [1.99, 2.06], "O7–Cu(s)": [1.98, 2.06]}, "own_bonds_Å": {"O1–C2": 1.35, "C2–C3": 1.34, "C3–C5": 1.51, "C5–O6": 1.42, "C5–O7": 1.41, "C5–C8": 1.56, "C8–F9": 1.35, "C8–F10": 1.35, "C8–F11": 1.36, "C2–C12": 1.51, "C12–F13": 1.36, "C12–F14": 1.37, "C12–F15": 1.35}, "bader_charge_e": -1.86, "bader_charges_e": {"O1": -1.14, "C2": 0.57, "C3": 0.01, "C5": 1.02, "O6": -1.04, "O7": -1.05, "C8": 1.74, "F9": -0.63, "F10": -0.63, "F11": -0.65, "C12": 1.73, "F13": -0.63, "F14": -0.63, "F15": -0.63}, "work_function_eV": {"clean": 5.04, "with_it": 5.49}, "d_band_centre_of_the_bonded_atoms_when_clean_eV": -2.45, "largest_move_of_a_slab_atom_Å": 0.14, "wavenumbers_cm-1": "25 39 45 54 58 76 89 110 172 177 237 257 267 280 320 326 352 400 427 439 481 516 521 553 591 622 640 675 710 776 781 853 881 971 1015 1038 1094 1110 1124 1128 1198 1258 1318 1639 3129", "poses_and_their_eV_above_it_on_the_structures_mesh": [["O to 3 Cu; O to 2 Cu (×2)", 0.0], ["O to 3 Cu; O to 2 Cu (×2)", 0.02], ["O to 2 Cu (×3)", 0.06]], "structure_Å": "O1 0.00 0.00 1.37; C2 0.31 -0.04 2.68; C3 1.48 0.38 3.21; H4 1.63 0.27 4.28; C5 2.57 1.01 2.38; O6 3.26 0.05 1.59; O7 2.04 2.05 1.59; C8 3.62 1.63 3.35; F9 3.05 2.58 4.13; F10 4.15 0.69 4.16; F11 4.65 2.22 2.69; C12 -0.79 -0.63 3.53; F13 -1.95 0.07 3.37; F14 -1.07 -1.91 3.15; F15 -0.50 -0.65 4.84; Cu(s) 0.12 -1.43 -0.01; Cu(s) -1.25 0.97 0.04; Cu(s) 1.34 0.99 -0.04; Cu(s) 2.70 -1.30 0.14; Cu(s) 4.09 0.90 0.00; Cu(s) 2.76 3.14 0.10"}, "run_times": ["a search for a fragment's poses with the learned potential PET-MAD (115 atoms): 1,113 s on 16 vCPUs (AMD EPYC).", "relaxations with a learned potential, and not DFT (115 atoms): 46 s on one shared H100.", "rev-vdW-DF2 relaxation of a slab, 5 runs (100 to 115 atoms): 52 to 586 s each on 16 vCPUs (AMD EPYC, Intel Xeon).", "rev-vdW-DF2 single point on a slab, with a search for lower electronic states, 3 runs (100 to 115 atoms): 39 to 1,255 s each on 16 vCPUs (AMD EPYC, Intel Xeon).", "r²SCAN+rVV10 single point on a slab, with a search for lower electronic states, 2 runs (100 to 115 atoms): 264 to 730 s each on 16 vCPUs (AMD EPYC).", "optB88-vdW single point on a slab, with a search for lower electronic states, 2 runs (100 to 115 atoms): 194 to 201 s each on 16 vCPUs (Intel Xeon).", "RPBE single point on a slab, with a search for lower electronic states, 2 runs (100 to 115 atoms): 93 to 118 s each on 16 vCPUs (AMD EPYC, Intel Xeon).", "rev-vdW-DF2 force constants of an adsorbate by finite differences in the DFT code, 3 runs (115 atoms): 1,110 to 1,624 s each on 16 vCPUs (AMD EPYC, Intel Xeon)."]}